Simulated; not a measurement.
{"formula": "Ta5Nb4Ir", "space_group": "P4/mmm", "property": "Bader charges", "method": {"name": "r²SCAN, with Bader's analysis of the density", "program": "our DFT code", "known_error": "In our tests on over 100 crystals, our DFT code's and VASP's mean charges of an element differed by 0.01 e in the median, and by about 0.3 e at most, in perchlorates, where our DFT code's match a calculation with all the electrons."}, "notes": ["Sites are numbered by element in the order of the structure's list, and are given only where an element's atoms differ by 0.05 e or more.", "A Bader charge is not an oxidation state: in a salt it's usually smaller, and in an alloy it also counts how the atoms share the space.", "Our own script averages the atoms' charges, and gives any maximum of the density on a bond between two like atoms of a non-metal or metalloid to those atoms.", "Electrons between the atoms, as in an electride, count as an atom's unless the density has a maximum there.", "The values leave out spin–orbit coupling."], "values": {"mean_charges_e": {"Ta": 0.22, "Nb": 0.13, "Ir": -1.64}, "charges_of_unlike_sites_e": {"Ta1": -0.12, "Ta2": -0.05, "Ta3": 0.67}, "mean_basin_volumes_Å3": {"Ta": 17.5, "Nb": 16.9, "Ir": 21.1}}, "structure": {"cell": {"a": 3.282, "c": 16.341}, "sites": [["Ta", "1a", 0, 0, 0], ["Ta", "2g", 0, 0, 0.2055], ["Ta", "2g", 0, 0, 0.4052], ["Nb", "2h", 0.5, 0.5, 0.1016], ["Nb", "2h", 0.5, 0.5, 0.3048], ["Ir", "1d", 0.5, 0.5, 0.5]], "relaxed_in": "r²SCAN", "starting_structure": "a calculated one from the Alexandria database"}, "ground_state": {"method": "r²SCAN", "program": "our DFT code", "energy_above_hull_meV_per_atom": 75, "magnetic_order": "none"}, "run_times": {"this_property": ["Our DFT code, r²SCAN single point with Bader charges (10 atoms, 484 k-points): 47 s on 4 vCPUs (AMD EPYC)."]}}